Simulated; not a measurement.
{"formula": "C2H3N3O4SZn", "space_group": "P-1", "property": "relaxed structure and formation energy", "method": {"name": "r²SCAN+rVV10", "program": "dft", "known_error": "On molecular and organic crystals with hydrogen in our tests, none with a Hubbard U, it put 14 formation energies 0.1 eV per atom below their measured enthalpies, and made volumes 5% too small, on average. Its competing phases and elements may have used any of our builds. Put on one zero, their energies agreed within 0.13 meV per atom in nine of ten, but about one magnetic run in fifty ended in another state."}, "notes": ["The hull is built from a list of measured and predicted phases of these elements, in the same method. Most of those were relaxed by a learned potential and then loosely by DFT, which in a few left the potential's cell as it was.", "The formation energy leaves out zero-point energy, which matters with so much hydrogen, and in our tests those of compounds rich in N–H bonds lay 0.06 to 0.19 eV per atom below their measured enthalpies.", "An organic compound can lie far above the hull and still keep, since its bonds change only over high barriers.", "The groups are judged by their atoms' distances, and leave out bonds to metals.", "A label such as Zn1 counts that element's sites, in the structure's order.", "The formation energy is relative to hcp Zn, graphite, O₂ molecules, N₂ molecules, H₂ molecules and orthorhombic S₈.", "Our list of phases has no other structure of this formula, so none was compared.", "The gap in r²SCAN+rVV10 is typically 20 to 30% too narrow, by our tests."], "structure": {"cell": {"a": 5.117, "b": 7.605, "c": 15.097, "alpha": 87.75, "beta": 88.03, "gamma": 84.09}, "sites": [["Zn", "1a", 0, 0, 0], ["Zn", "1g", 0, 0.5, 0.5], ["Zn", "2i", 0.3156, 0.391, 0.2681], ["C", "2i", -0.0021, 0.8952, 0.6907], ["C", "2i", 0.0754, 0.4846, 0.8633], ["C", "2i", 0.1935, 0.8459, 0.5647], ["C", "2i", 0.2031, 0.7046, 0.1401], ["O", "2i", 0.1912, 0.1156, 0.1026], ["O", "2i", 0.2174, 0.6142, 0.3973], ["O", "2i", 0.3466, 0.355, 0.5468], ["O", "2i", 0.3459, 0.9825, 0.9211], ["O", "2i", 0.3958, 0.4956, 0.6863], ["O", "2i", 0.4829, 0.7965, 0.8004], ["O", "2i", 0.4899, 0.8208, 0.3264], ["O", "2i", 0.5092, 0.6732, 0.9503], ["N", "2i", 0.0311, 0.7242, 0.5779], ["N", "2i", 0.0516, 0.7571, 0.0735], ["N", "2i", 0.0942, 0.2434, 0.3419], ["N", "2i", 0.1238, 0.3642, 0.9277], ["N", "2i", 0.1303, 0.5549, 0.1812], ["N", "2i", 0.1776, 0.9545, 0.6337], ["H", "2i", 0.0597, 0.0505, 0.2457], ["H", "2i", 0.1854, 0.5968, 0.8506], ["H", "2i", 0.2727, 0.3539, 0.9746], ["H", "2i", 0.2989, 0.0541, 0.6459], ["H", "2i", 0.3252, 0.8557, 0.5081], ["H", "2i", 0.3644, 0.7741, 0.1595], ["S", "2i", 0.4639, 0.1661, 0.1054], ["S", "2i", 0.4932, 0.6482, 0.3739]], "relaxed_in": "r²SCAN+rVV10", "before_relaxation": {"source": "a measured one from the Crystallography Open Database", "space_group": "P-1", "cell": {"a": 5.157, "b": 7.801, "c": 15.051, "alpha": 88.4, "beta": 87.84, "gamma": 85.79}, "sites": [["Zn", "1a", 0, 0, 0], ["Zn", "1g", 0, 0.5, 0.5], ["Zn", "2i", 0.315, 0.4008, 0.2648], ["C", "2i", 0.0031, 0.8854, 0.6939], ["C", "2i", 0.0711, 0.4793, 0.8665], ["C", "2i", 0.1928, 0.8391, 0.5684], ["C", "2i", 0.1955, 0.7122, 0.1419], ["O", "2i", 0.2019, 0.1168, 0.0997], ["O", "2i", 0.2301, 0.6115, 0.3994], ["O", "2i", 0.3367, 0.3575, 0.5481], ["O", "2i", 0.3434, 0.9693, 0.9193], ["O", "2i", 0.4027, 0.4835, 0.6893], ["O", "2i", 0.4883, 0.7825, 0.8034], ["O", "2i", 0.4955, 0.818, 0.3312], ["O", "2i", 0.4999, 0.6771, 0.9547], ["N", "2i", 0.0382, 0.7175, 0.5819], ["N", "2i", 0.0405, 0.7661, 0.0779], ["N", "2i", 0.0874, 0.252, 0.3374], ["N", "2i", 0.1268, 0.3604, 0.9261], ["N", "2i", 0.1332, 0.5598, 0.1782], ["N", "2i", 0.1781, 0.9459, 0.6366], ["H", "2i", 0.0476, 0.0663, 0.2518], ["H", "2i", 0.161, 0.5774, 0.8565], ["H", "2i", 0.2507, 0.3614, 0.9627], ["H", "2i", 0.264, 0.0352, 0.6421], ["H", "2i", 0.3004, 0.8508, 0.518], ["H", "2i", 0.3327, 0.7723, 0.16], ["S", "2i", 0.4687, 0.172, 0.1035], ["S", "2i", 0.4988, 0.6497, 0.3748]]}}, "values": {"formation_energy_eV_per_atom": -0.728, "energy_above_hull_meV_per_atom": 162, "cohesive_energy_eV_per_atom": 4.51, "band_gap_eV": 5.06, "gap_is_direct": true, "least_direct_gap_eV": 5.06, "density_g_per_cm3": 2.62, "volume_Å3_per_atom": 10.42, "magnetic_order": "none", "covalent_groups_of_non_metals_per_formula_unit": {"C2H3N3": 1, "SO4": 1}, "dimensions_of_bonding": 3, "is_polar": false, "nearest_neighbours_Å": {"N–H": 1.05, "C–H": 1.08, "C–N": 1.31, "O–S": 1.47, "Zn–O": 1.94}, "neighbours": {"Zn1 and Zn2": "4 O at 2.09 to 2.13 Å and 2 N at 2.12 to 2.13 Å [ZnO₄N₂ octahedron, angles 79 to 101°]", "Zn3": "3 O (1 at 1.94, 1 at 1.98 and 1 at 2.64 Å) and 2 N at 1.97 Å", "C1, C2, C3 and C4": "1 H at 1.08 Å and 2 N at 1.31 to 1.35 Å (N–C–N 109 to 112°)", "O1, O3, O4, O5 and O6": "1 S at 1.47 to 1.50 Å and 1 Zn at 1.94 to 2.13 Å (S–O–Zn 109 to 137°)", "O2": "1 S at 1.49 Å and 2 Zn at 2.09 and 2.64 Å", "O7 and O8": "1 S at 1.47 Å", "N1, N2 and N3": "1 C at 1.31 to 1.32 Å, 1 N at 1.35 to 1.37 Å (C–N–N 105 to 108°) and 1 Zn at 1.97 to 2.13 Å", "N4": "1 H at 1.05 Å, 1 C at 1.32 Å and 1 N at 1.35 Å (C–N–N 110°)", "N5": "2 C at 1.33 and 1.35 Å (105° apart) and 1 Zn at 1.97 Å", "N6": "1 H at 1.05 Å and 2 C at 1.34 and 1.35 Å (C–N–C 106°)", "H1, H2, H5 and H6": "1 C at 1.08 Å", "H3 and H4": "1 N at 1.05 Å, facing 1 O at 1.59 to 1.61 Å (N–H···O 170 to 176°)", "S1 and S2": "4 O at 1.47 to 1.50 Å"}, "shortest_distances_of_other_pairs_Å": {"Zn–S": 2.81, "Zn–C": 2.87, "Zn–Zn": 3.89}, "lowest_mixture_of_other_formulas": [{"formula": "C3H3O3N3", "space_group": "C2/c", "share_of_atoms": 0.33, "formation_energy_eV_per_atom": -0.711, "structure_is_from": "the Materials Project"}, {"formula": "(NH4)2SO4", "space_group": "Pna2_1", "share_of_atoms": 0.247, "formation_energy_eV_per_atom": -0.92, "structure_is_from": "the Materials Project"}, {"formula": "CO2", "space_group": "Pa-3", "share_of_atoms": 0.132, "formation_energy_eV_per_atom": -1.384, "structure_is_from": "the Materials Project"}, {"formula": "ZnS", "space_group": "F-43m", "share_of_atoms": 0.11, "formation_energy_eV_per_atom": -0.973, "structure_is_from": "the Materials Project"}, {"formula": "N2", "space_group": "P4_2/mnm", "share_of_atoms": 0.099, "formation_energy_eV_per_atom": -0.047, "structure_is_from": "the Materials Project"}, {"formula": "ZnCO3", "space_group": "R-3c", "share_of_atoms": 0.082, "formation_energy_eV_per_atom": -1.623, "structure_is_from": "the Materials Project"}], "energy_above_that_mixture_meV_per_atom": 162}, "measured": ["Measured at 291 K: a = 5.157 Å, b = 7.801 Å, c = 15.051 Å, α = 88.40°, β = 87.84° and γ = 85.79° (Li et al., Crystal Growth & Design, 2010; COD 4502490). The relaxed volume is 3.2% smaller. In the measured cell, the relaxed fractional coordinates put every atom but H within 0.12 Å of its measured place, and every H within 0.25 Å. A measured place of H is often rough, above all where it was found with X-rays, which hardly see H and put it too near the atom that it is bonded to.", "Measured: volume 10.77 Å³/atom (291 K, diffraction)."], "notes_on_the_results": {"notes": ["DFT reaches this structure both by itself and after a learned potential has taken the relaxation's first steps. No distortion of lower symmetry was looked for, except any that an order of spins or orbitals brings, so the crystal may be unstable against one.", "Through its 4 O and 2 N, Zn1 shares corners with 4 S. Through its 4 O and 2 N, Zn2 shares corners with 2 Zn (Zn–O–Zn 110°) and 4 S. Through its 3 O and 2 N, Zn3 shares an edge with 1 S, and corners with 1 Zn (Zn–O–Zn 110°) and 1 S. Through its 4 O, S1 shares corners with 3 Zn. Through its 4 O, S2 shares an edge with 1 Zn, and corners with 2 Zn. That count leaves out C.", "The relaxed crystal is itself among the listed phases, and the Materials Project or the COD lists a sample in its space group.", "No moments survive from a start with parallel spins.", "The band gap is direct, at the zone-boundary point k = (0.5, 0.5, 0.5). Here k is in the reciprocal axes of the conventional cell."]}, "run_times": {"relaxation_and_ground_state": ["The learned potential PET-MAD, first guess at the structure, which DFT may not use (56 atoms): 23 s on 4 vCPUs (Intel Xeon).", "r²SCAN+rVV10 single point, 3 runs (56 atoms): from 17 s (18 k-points, spin-polarised) to 23 s (72 k-points) on 16 vCPUs (AMD EPYC), summing to 58 s.", "r²SCAN+rVV10 relaxation, 2 runs (56 atoms): 18 s (12 k-points, 8 steps) and 41 s (18 k-points, 10 steps) on 16 vCPUs (AMD EPYC).", "r²SCAN+rVV10 single point with band energies, 2 runs (56 atoms, 18 k-points): 15 s (bands at 24 k-points) and 39 s (bands at 71 k-points) on 16 vCPUs (AMD EPYC).", "Together these used 47 vCPU-minutes."]}}